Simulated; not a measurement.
{"formula": "Si", "space_group": "Fd-3m", "property": "sound speeds, the Debye temperature, and rough estimates of the thermal conductivity", "method": {"name": "Christoffel's equation for sound, starting from the crystal as relaxed in r²SCAN+D4", "program": "dft", "run_in": "r²SCAN+D4", "by_quantity": ["Debye temperature, longitudinal speed of sound, transverse speed of sound: r²SCAN+D4, from the elastic constants"], "in_general": "The elastic constants, from strained cells in the ground state's own method, give the speeds and the Debye temperature. Cahill's model gives the conductivity of a glass, and Slack's formula a rough one for the crystal, with no scattering calculated and the anharmonicity guessed from Poisson's ratio. In our test on 51 measured crystals, with r²SCAN's elastic constants, Slack's was typically off by a factor of 2.6, either way. The ground state's own program gives the stresses. Our own scripts fit the elastic constants to them, and apply the published formulas."}, "structure": {"origin_choice": 2, "cell": {"a": 5.429}, "sites": [["Si", "8a", 0.125, 0.125, 0.125]], "relaxed_in": "r²SCAN+D4", "starting_structure": "a measured one from the Crystallography Open Database"}, "values": {"longitudinal_sound_speed_of_a_polycrystal_in_km/s": 9.03, "shear_sound_speed_of_a_polycrystal_in_km/s": 5.44, "Debye_mean_of_the_sound_speeds_in_km/s": 5.99, "highest_sound_speed_in_any_direction_in_km/s": 9.44, "lowest_sound_speed_in_any_direction_in_km/s": 4.77, "acoustic_impedance_of_a_polycrystal_in_MRayl": 21.1, "Debye_temperature_from_the_elastic_constants_in_K": 657, "least_lattice_thermal_conductivity_at_300_K_by_Cahill's_model_in_W/(m_K)": 1.16, "lattice_thermal_conductivity_at_300_K_by_Slack's_formula_in_W/(m_K)": 81.3}, "notes_on_the_results": {"notes": ["Sound, from the elastic constants by the DFT code's r²SCAN+D4: in a polycrystal 9.03 km/s lengthwise and 5.44 in shear, from a bulk modulus of 98.4 GPa, a shear modulus of 68.9 GPa and a density of 2.33 g/cm³. Its acoustic impedance is 21.1 MRayl.", "The three waves' speeds in km/s are 8.52, 5.93 and 5.93 along a. Over all directions they range from 4.77 to 9.44.", "Debye temperature: 657 K, from a mean speed of 5.99 km/s, which is over the single crystal's directions and weights the slowest waves most.", "Cahill's model gives 1.16 W/(m K) at 300 K for the conductivity that its lattice would have as a glass, which is roughly the least that it could have.", "Slack's formula gives 81 W/(m K) at 300 K, for 2 atoms in the primitive cell and a Grüneisen parameter of 1.35, which is only guessed from Poisson's ratio, 0.22. No scattering of phonons was calculated.", "A scan of these strained cells with the program dftd4 found no sharp step in D4."]}, "run_times": {"this_calculation": ["r²SCAN+D4 relaxation in a fixed cell for the elastic constants, 3 runs (2 atoms, 11×11×11 k-mesh): from 4 s (1 step) to 7 s (3 steps) on 4 vCPUs (Intel Xeon), summing to 17 s.", "dftd4, D4 dispersion coefficients under strain (2 atoms): 1 s on 4 vCPUs (AMD EPYC).", "Together these used 72 vCPU-seconds."]}}